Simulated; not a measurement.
{"material": "amorphous Zn₆₀Al₄₀ oxide", "nominal_atomic_percent": {"Al": 18.18, "O": 54.55, "Zn": 27.27}, "how_its_cells_were_made": "The learned potential PET-MAD-S 1.6 cooled 6 melts of about 99 atoms (starting temperature 2900 to 3300 K) at 66 to 190 K/ps, with its pressure corrected to DFT's, to 45% of their starting temperature, and then to 300 K in a few ps. VASP, in r²SCAN+rVV10 without spin, then relaxed each glass's atoms and volume at 0 K. Springs kept the hot anions from pairing. So fast a quench leaves more disorder than a real glass has, and the composition may really crystallise or unmix.", "cell": "Number 6 of 6. One cell's values scatter about the glass's.", "atoms_in_the_cell": {"Al": 18, "O": 54, "Zn": 27}, "structure": {"method": "A learned potential's quench, last relaxed in r²SCAN+rVV10 by our DFT code.", "cubic_cell_side_angstrom": 10.578, "positions_angstrom": {"Al": [[8.5, 2.07, 5.98], [8.53, 5.01, 1.52], [5.38, 6.28, 8.94], [6.6, 8.45, 7.09], [8.42, 5.63, 9.34], [7.91, 1.51, 3.0], [6.14, 9.59, 2.43], [3.94, 4.92, 6.63], [0.21, 1.31, 3.93], [5.8, 3.65, 1.84], [9.67, 7.9, 0.4], [3.46, 8.48, 3.05], [1.82, 4.44, 10.18], [9.75, 0.27, 1.01], [3.73, 1.87, 6.4], [3.9, 10.39, 0.99], [0.66, 4.1, 2.65], [0.38, 9.35, 3.74]], "O": [[6.79, 5.9, 9.87], [4.28, 3.83, 2.69], [4.77, 7.42, 10.11], [7.86, 1.12, 9.19], [7.54, 3.49, 5.63], [3.31, 8.78, 1.37], [1.26, 2.69, 3.67], [0.04, 0.11, 2.57], [9.31, 7.16, 9.44], [0.3, 0.88, 10.39], [0.12, 10.01, 8.2], [9.76, 2.35, 7.16], [0.57, 7.8, 6.48], [2.72, 2.93, 9.73], [9.09, 6.69, 1.53], [4.85, 2.0, 7.79], [2.45, 8.16, 8.77], [4.57, 1.68, 4.87], [5.7, 10.3, 0.88], [4.44, 4.92, 8.33], [5.88, 3.0, 0.22], [2.7, 6.07, 6.29], [1.6, 5.33, 3.5], [8.59, 1.54, 1.4], [5.97, 6.88, 7.41], [5.3, 5.02, 5.51], [6.05, 9.56, 8.38], [8.76, 9.45, 0.5], [4.11, 6.91, 3.47], [7.42, 0.68, 6.14], [2.7, 0.58, 6.96], [8.51, 5.17, 7.7], [9.48, 8.51, 4.14], [10.39, 5.02, 5.65], [6.06, 8.79, 5.44], [0.62, 0.01, 5.0], [2.78, 5.6, 0.51], [8.33, 8.45, 6.79], [0.98, 5.05, 8.74], [0.98, 3.69, 1.0], [6.58, 7.92, 2.39], [4.6, 9.8, 3.3], [7.8, 6.3, 4.76], [1.85, 8.45, 3.77], [3.28, 10.47, 9.9], [8.81, 4.32, 10.5], [3.04, 1.11, 1.78], [6.6, 2.62, 3.02], [9.48, 4.25, 2.79], [0.73, 8.39, 0.51], [3.0, 3.45, 6.23], [9.14, 1.79, 4.29], [7.28, 10.49, 3.43], [6.8, 5.11, 1.93]], "Zn": [[7.12, 10.11, 10.14], [1.72, 1.91, 0.67], [4.23, 8.97, 8.99], [9.48, 6.99, 5.74], [10.23, 4.24, 7.51], [5.54, 10.58, 4.88], [3.29, 5.48, 2.41], [8.13, 9.62, 5.15], [6.07, 6.79, 0.93], [3.41, 2.19, 3.27], [9.79, 1.08, 8.63], [4.68, 3.29, 9.38], [2.9, 1.31, 8.72], [1.54, 4.25, 5.27], [1.65, 6.68, 7.84], [1.34, 9.65, 9.73], [1.75, 6.88, 4.87], [7.79, 2.61, 10.46], [8.27, 7.39, 3.13], [1.27, 9.84, 6.66], [2.57, 7.46, 0.13], [9.8, 8.34, 8.02], [5.74, 6.88, 4.5], [5.8, 3.35, 4.64], [8.8, 4.55, 4.56], [6.44, 0.92, 7.83], [7.02, 5.3, 6.53]]}}, "density": {"method": "The volume that VASP's r²SCAN+rVV10 gave after the learned potential's quench.", "known_error": "It was 4% from the measured density (root mean square) in 45 oxide glasses and dense films.", "g_per_cm3": 4.37}, "thermal_conductivity": {"method": "Calculated by the harmonic theory of Allen and Feldman, in r²SCAN+rVV10 without spin, by our plane-wave PAW DFT code. That relaxed the cell's atoms again at its volume, to 0.003 eV/Å, and found its force constants by perturbation theory, at 500 eV and Γ. They were interpolated to 4×4×4 wavevectors, with the long-ranged forces of the Born charges. A mode's diffusivity sums its couplings to the others by the heat flux, and we gave that sum's delta function a Gaussian's standard deviation of 1.2 meV, which is four spacings of the lower half of the modes. The modes have Bose–Einstein statistics, and the structure is frozen at every temperature. Anharmonicity, the long free paths of sound waves, any electrons' heat and a film's interfaces are left out.", "known_error": "It usually reads low, and it failed its check on films. For about 55 bulk oxide glasses at room temperature, it gave a median 0.8 of the measured value, and 0.65 to 1.1 for eight in ten. About a quarter of those were measured as diffusivities, which we multiplied by our own heat capacities. For 19 oxide and nitride films the median was 0.8 too, but that range was 0.5 to 1.6, and it predicted the changes between one laboratory's films no better than assuming none. In–Zn and In–Ga–Zn oxides read 0.45 to 0.75, and no oxide of Hf or Zr could be checked. Other temperatures are nearly unchecked, and the cold values can be much lower still, as Si₃N₄'s was at 100 K.", "at_300_k_w_per_m_k": 0.81, "along_x_y_and_z_at_300_k_w_per_m_k": [0.81, 0.812, 0.807], "by_temperature_w_per_m_k": {"100 K": 0.449, "150 K": 0.596, "200 K": 0.693, "250 K": 0.761, "300 K": 0.81, "400 K": 0.872, "500 K": 0.907, "600 K": 0.928}}, "dielectric_response": {"method": "Perturbation theory in r²SCAN+rVV10 by our DFT code, on a shifted 2×2×2 mesh, with the ions' part from the harmonic modes at Γ. One soft mode can dominate that part in a cell.", "known_error": "These weren't themselves checked against measurements. In 356 oxide cells both constants were a median 2% above those of a method in VASP, whose static constant erred by about 25% against measured oxides. That one was 1.6 to 1.8 times too high for five of nine films with much La or Zr, and only 0.4 to 0.6 of the four highest measured constants, those of Nb₂O₅, SrTa₂O₆, LaLuO₃ and a bismuth borate.", "electronic_dielectric_constant": 3.34, "static_dielectric_constant": 10.7, "mean_born_charges_e": {"Al": 2.63, "O": -1.91, "Zn": 2.07}}, "notes_on_the_results": {"remarks": ["1 of the 6 melts showed Bragg peaks at first, and ended amorphous only when cooled again, faster."]}, "run_times": ["r²SCAN+rVV10 relaxation, perturbation theory with a field and Allen–Feldman sums in our DFT code (99 atoms): 408 s on 16 vCPUs (AMD EPYC)."]}